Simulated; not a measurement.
{"formula": "LaAgBr4", "space_group": "C2/m", "property": "refractive index and optical absorption", "method": {"name": "r²SCAN+rVV10 by independent particles, moved to HSE06's gap, without excitons, local fields, phonons or spin–orbit coupling", "program": "dft", "known_error": "In our tests on 54 crystals with direct gaps over 1.2 eV, it missed the refractive index measured below the gap by 3% on average, while Abbe numbers were about a quarter too high, and absorption near the edge was often only half the measured."}, "notes": ["Local fields would lower the index and the absorption most for light polarised perpendicular to its layers. In our tests on four layered semiconductors, that index less the one within the layers was 0.2 to 0.6 too high, so a large birefringence may be half the real one, and a small one many times too small or of the wrong sign. r²SCAN+rVV10 misplaces the f levels of La, so the transitions from or to them are unreliable.", "The onsets share the error of HSE06's gap. In our tests on 80 compounds of Cu or Ag, HSE06 missed the measured gap by 0.35 eV on average, and was usually too narrow.", "Coordinates of k are in the reciprocal axes of the conventional cell.", "The remaining notes are on the crystal's structure and ground state.", "r²SCAN+rVV10 puts Cu's and Ag's filled d levels too high, so such a compound's gap is typically 1 to 2 eV too narrow, and can close."], "values": {"refractive_index_at_long_wavelengths": 1.96, "electronic_permittivity": 3.85, "refractive_index_at_589_nm": 2.02, "refractive_index_at_589_nm_by_polarisation": {"along a": 1.97, "along b": 2.04, "perpendicular to the ab plane": 2.05}, "birefringence_at_long_wavelengths": 0.074, "birefringence_at_589_nm": 0.087, "abbe_number": 24, "onset_of_direct_absorption_at_1_per_μm_eV": 3.92, "onset_above_band_gap_eV": 0.48, "onset_of_direct_absorption_at_10_per_μm_eV": 4.4, "direct_absorption_at_589_nm_per_μm": 0, "efficiency_of_an_ideal_solar_cell_0.5_μm_thick_by_direct_absorption_percent": 0.1}, "structure": {"cell": {"a": 14.245, "b": 4.363, "c": 6.901, "beta": 115.98}, "sites": [["Ag", "2a", 0, 0, 0], ["La", "2d", 0, 0.5, 0.5], ["Br", "4i", 0.1343, 0, 0.4698], ["Br", "4i", 0.3762, 0, 0.0364]], "relaxed_in": "r²SCAN+rVV10", "starting_structure": "a calculated one from the Alexandria database"}, "ground_state": {"method": "r²SCAN+rVV10", "program": "dft", "energy_above_hull_meV_per_atom": 100, "magnetic_order": "none"}, "notes_on_the_results": {"notes": ["Every transition is moved up by 0.75 eV, which makes the least direct gap 3.44 eV, as in HSE06. That is also its band gap.", "The transition across r²SCAN+rVV10's least direct gap, at the zone-boundary point k = (1, 0, −0.5), is forbidden or nearly so: its Kane energy 2|p|²/m is under 0.01 eV. The first transition at that point whose mean Kane energy is 1 eV or more lies 1.91 eV higher.", "Direct absorption that is under 1 per μm, but can still matter in a thick piece, begins at the least direct gap of 3.44 eV.", "Some polarisation reaches 1 per μm at 3.85 eV, and at 3.99 eV all of them do, a spread of 0.13 eV. The first polarisation lies along b and the last at 19° from a, 90° apart.", "Up to 10 eV, the mean ε₂, smoothed by 0.1 eV, has peaks of 4.4 at 6.1 eV and 6.9 at 8.2 eV."]}, "run_times": {"this_property": ["HSE06 single point with band energies (6 atoms, 48 k-points, bands at 5 k-points): 15 s on 16 vCPUs (Intel Xeon).", "r²SCAN+rVV10 single point with independent-particle optics (6 atoms, 96 k-points, 48-point k-mesh for the optics, 75 bands, k·p interpolation between the k-points): 47 s on 4 vCPUs (Intel Xeon).", "r²SCAN+rVV10 single point with independent-particle optics (6 atoms, 96 k-points, 1 k-point for the optics, 27 empty bands): 26 s on 4 vCPUs (Intel Xeon).", "Together these used 8.9 vCPU-minutes."]}}